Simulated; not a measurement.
{"formula": "Ti6CuSn2", "space_group": "P-62m", "property": "Mössbauer parameters", "of": {"nucleus": "119Sn"}, "method": {"name": "r²SCAN", "program": "dft", "known_error": "In our tests its isomer shifts missed 27 measured ones by 0.12 mm/s on average, and its splittings were typically a quarter off, and too large for tin(II)."}, "notes": ["The parameters are for atoms at rest. Velocities are for the γ ray of 23.87 keV. The splitting has the sign of eQVzz, for the excited level's tabulated quadrupole moment Q of −132 mb (Stone, IAEA, INDC(NDS)-0833, 2021).", "The hyperfine field rests on the calculated magnetic order, leaves out its orbital and dipolar parts, and isn't given as a value. At Sb in Pd₂MnSb it was 15% too large (Phys. Rev. C 13, OSTI 7362589).", "The isomer shift is against CaSnO₃ or SnO₂, from the density at the nucleus by a straight line that is fitted to the measured shifts of 27 sites. How well it ranks similar crystals hasn't been tested.", "Spin–orbit coupling is left out, which can move the gradients at and beside Sn. In our tests it moved some heavy elements' by next to nothing, and Bi's in Bi₂Se₃ by over half.", "The gradients are those of the magnetic state, whose order, uneven filling of the orbitals or slight distortion can give a site a gradient or an asymmetry that the structure's symmetry forbids.", "The remaining notes are on the crystal's structure and ground state.", "r²SCAN can give a metal moments that are too large, or that the real one lacks, and can choose the wrong order."], "caution": "The crystal's structure or ground state is in some doubt; see the notes after the results.", "structure": {"cell": {"a": 7.412, "c": 3.378}, "sites": [["Ti", "3f", 0.3824, 0, 0], ["Ti", "3g", 0.7511, 0, 0.5], ["Cu", "1a", 0, 0, 0], ["Sn", "2d", "1/3", "2/3", 0.5]], "relaxed_in": "r²SCAN", "starting_structure": "a calculated one from the Alexandria database"}, "values": {"sites": {"Sn": {"isomer_shift_mm_per_s": 1.73, "quadrupole_splitting_mm_per_s": -1.39, "Vzz_1e21_V_per_m2": 16.7, "asymmetry": 0, "Vzz_axis": "along c", "contact_hyperfine_field_T": null}}}, "ground_state": {"method": "r²SCAN", "program": "dft", "energy_above_hull_meV_per_atom": 73, "magnetic_order": "antiferromagnetic"}, "notes_on_the_results": {"notes": ["At Sn the calculation gives a contact hyperfine field of size 15.8 T.", "By Löwdin's projections, Sn's valence shell holds 1.41 s and 3.35 p electrons, of which the p orbital along the axis of Vzz holds 0.97 electrons, and the two across it 1.19 each on average. These counts move charge from anions to cations, so they compare only between sites with like neighbours, and to about 0.03 electron. In our tests such counts followed large changes of a gradient, but not always those of about 10%. In a few test crystals an s electron was worth about +3.6 mm/s of shift, and a p electron −0.4.", "The remaining notes are on the crystal's structure and ground state.", "In its magnetic order, a distortion shifts atoms by up to 0.03 Å, which is averaged out in the structure that is given."]}, "run_times": {"this_property": ["r²SCAN single point with electric field gradients, 2 runs (18 atoms, spin-polarised): 53 s (324 k-points) and 2.9 min (768 k-points) on 16 vCPUs.", "r²SCAN single point (18 atoms, 392 k-points, spin-polarised): 64 s on 16 vCPUs (AMD EPYC).", "Together these used 77 vCPU-minutes."]}}